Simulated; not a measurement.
{"material": "amorphous Si₉₄Ge₆ oxide", "family": "silicate glasses and oxynitrides", "design": {"base": "Si", "second": "Ge", "second_percent": 6, "third": null, "third_percent": 0, "fourth": null, "fourth_percent": 0, "nitrogen": 0}, "nominal_atomic_percent": {"Ge": 2.0, "O": 66.67, "Si": 31.33}, "method": "One cell of this glass, which learned potentials quenched from the melt and DFT then relaxed. One cell's values scatter about the glass's. Springs kept the hot anions from pairing. So fast a quench leaves more disorder than a real glass has, and the composition may really crystallise or unmix. VASP then calculated the cells in r²SCAN+rVV10 at one k-point, without spin. A cell counts as relaxed if no force is over 0.15 eV/Å. A learned potential proposes how the ions follow a strain or a field, and directions in which it slides are pinned. That can leave one cell's modulus a fifth too high. The moduli are Voigt's averages, an upper bound. Neighbours are counted within 1.32 times the cation's usual distance to its three nearest anions, and their means are over the cations. The mean bond length averages each kind of bond's median. The formation energy is from the elements' crystals and molecules, whose runs had their own cutoff and k-meshes, with no correction. The electrons' responses are plain r²SCAN's. The spectrum is of independent electrons on a finer mesh, with the empty bands raised by HSE06's shift. Tauc's line is fitted where α is 30,000 to 200,000 per cm, and no gap is given where it ends well below the cells' lowest transitions. The index is at 633 nm, from ε∞ in a finite field, with that spectrum's dispersion.", "check_against_measurements": {"summary": "Against measurements on dense films and bulk glasses of oxides and oxynitrides, this method's mean error, and its root-mean-square error in a change, were: density 1% low and 5% (45 cases); Young's modulus 18% low and 21% (29 cases); index 1% high and 3% (34 cases); dielectric constant κ 3% low and 37% (76 cases); Tauc gap 13% low and 23% (31 cases, and 1 with no value). Over amorphous materials of all sorts, they were 1% high and 2% for 50 bond lengths, and 1% high and 13% for 53 coordination numbers. No formation energy or thermal conductivity was compared.", "properties": {"density": {"bar": "met", "least_change_taken_as_resolved": "12%"}, "Young's modulus": {"bar": "missed, with an error in a change of 21% (23% among films), against a bar of 11% and 64% for predicting no change", "least_change_taken_as_resolved": "26%"}, "refractive index": {"bar": "missed, with an error in a change of 4.1% among films, against a bar of 3.5% and 19% for predicting no change", "least_change_taken_as_resolved": "7%"}, "dielectric constant κ": {"bar": "missed, with an error in a change of 37% (45% among films), against a bar of 15% and 90% for predicting no change", "least_change_taken_as_resolved": "57%"}, "Tauc gap": {"bar": "missed, with an error in a change of 23%, against a bar of 9% and 39% for predicting no change", "least_change_taken_as_resolved": "26%"}, "mean bond length": {"bar": "missed, with an error in a change of 2.7% among films, against a bar of 2% and 22% for predicting no change", "least_change_taken_as_resolved": "4%"}, "mean coordination number": {"bar": "missed, with an error in a change of 13% (15% among films), against a bar of 10% and 69% for predicting no change", "least_change_taken_as_resolved": "17%"}}}, "atoms_in_the_cell": {"Ge": 2, "O": 66, "Si": 31}, "density_g_per_cm3": 2.254, "youngs_modulus_gpa": 75.26, "mean_coordination": 4.0, "mean_bond_length_angstrom": 1.629, "formation_energy_ev_per_atom": -2.91, "static_dielectric_constant": 3.713, "refractive_index": 1.458, "tauc_gap_ev": 7.392, "bulk_modulus_gpa": 47.51, "shear_modulus_gpa": 30.445, "electronic_dielectric_constant": 2.104, "hse06_gap_between_levels_at_gamma_ev": 6.66, "failures": [], "structure_from_the_learned_potential": {"cubic_cell_side_angstrom": 11.52, "positions_angstrom": {"Ge": [[4.022, 3.845, 4.989], [5.241, 5.596, 3.55]], "O": [[4.202, 4.792, 8.744], [10.526, 10.674, 0.627], [5.331, 6.094, 1.907], [10.692, 10.08, 9.703], [11.145, 8.584, 3.987], [3.349, 0.35, 1.395], [3.468, 9.379, 0.482], [5.409, 3.826, 3.862], [2.654, 0.81, 6.269], [0.864, 8.948, 11.379], [0.026, 3.453, 3.625], [2.001, 2.614, 8.011], [7.757, 6.681, 0.783], [4.159, 7.406, 8.924], [7.635, 0.221, 0.34], [0.123, 6.706, 7.415], [2.654, 6.15, 7.143], [6.686, 8.559, 8.984], [0.199, 1.472, 5.335], [8.269, 9.746, 7.372], [9.48, 5.389, 7.433], [2.188, 0.656, 3.701], [3.805, 5.598, 4.608], [4.499, 11.376, 10.643], [0.788, 0.939, 1.491], [4.223, 1.274, 8.428], [5.191, 2.338, 10.763], [7.838, 2.701, 11.057], [6.22, 4.689, 11.404], [10.66, 9.251, 6.432], [11.298, 6.385, 2.558], [9.09, 7.631, 2.752], [9.273, 7.652, 8.599], [7.77, 9.312, 1.351], [9.309, 0.844, 9.939], [7.751, 11.47, 2.968], [7.992, 4.968, 5.401], [10.862, 5.849, 9.71], [1.623, 10.043, 2.162], [2.019, 5.907, 9.685], [5.545, 7.284, 11.13], [4.242, 2.969, 6.476], [10.17, 0.042, 7.598], [0.736, 5.461, 0.35], [9.804, 1.612, 0.928], [9.049, 11.018, 5.24], [7.443, 7.336, 6.688], [10.086, 6.309, 4.91], [1.065, 5.393, 5.202], [2.625, 1.798, 10.418], [9.318, 1.896, 4.179], [1.051, 10.521, 5.257], [2.051, 7.435, 1.614], [1.466, 8.005, 5.702], [10.274, 3.669, 5.8], [0.336, 1.011, 9.391], [5.606, 10.646, 1.506], [5.839, 5.173, 6.703], [9.837, 8.241, 0.145], [10.401, 11.48, 3.009], [1.921, 5.011, 2.645], [2.453, 3.241, 4.509], [6.463, 6.09, 9.011], [6.521, 3.562, 8.931], [0.672, 3.592, 10.027], [6.294, 6.652, 4.458]], "Si": [[4.272, 10.791, 0.614], [1.992, 0.119, 2.213], [1.355, 4.324, 3.996], [3.222, 6.09, 8.642], [10.392, 7.212, 3.591], [6.24, 6.16, 0.558], [8.655, 1.345, 11.32], [10.848, 9.433, 11.191], [7.917, 8.279, 7.93], [4.142, 1.326, 10.057], [0.336, 9.104, 5.343], [9.066, 0.314, 3.859], [2.004, 8.935, 1.023], [1.138, 6.104, 1.754], [6.902, 6.076, 5.843], [5.677, 7.411, 9.527], [10.524, 0.11, 9.173], [10.703, 2.571, 4.709], [5.763, 4.826, 8.285], [10.32, 6.442, 8.312], [3.274, 1.915, 7.271], [1.318, 6.53, 6.334], [9.545, 10.408, 6.649], [7.209, 10.798, 1.574], [9.526, 5.084, 5.847], [10.777, 0.457, 1.517], [8.637, 7.968, 1.235], [6.448, 3.327, 10.555], [0.699, 5.188, 10.299], [1.379, 2.251, 9.477], [1.512, 0.532, 5.158]]}}, "structure_relaxed_by_dft": {"cubic_cell_side_angstrom": 11.514, "positions_angstrom": {"Ge": [[4.025, 3.849, 4.991], [5.231, 5.604, 3.546]], "O": [[4.201, 4.788, 8.747], [10.522, 10.663, 0.624], [5.329, 6.102, 1.901], [10.7, 10.07, 9.691], [11.118, 8.598, 3.985], [3.361, 0.346, 1.404], [3.47, 9.37, 0.478], [5.405, 3.829, 3.854], [2.651, 0.822, 6.267], [0.871, 8.934, 11.376], [0.026, 3.441, 3.618], [1.997, 2.623, 8.015], [7.752, 6.672, 0.759], [4.147, 7.401, 8.914], [7.634, 0.219, 0.335], [0.113, 6.686, 7.408], [2.647, 6.131, 7.137], [6.676, 8.566, 8.981], [0.19, 1.474, 5.345], [8.266, 9.75, 7.369], [9.455, 5.386, 7.434], [2.166, 0.661, 3.698], [3.795, 5.605, 4.609], [4.502, 11.365, 10.637], [0.797, 0.937, 1.467], [4.22, 1.272, 8.423], [5.192, 2.338, 10.749], [7.836, 2.703, 11.047], [6.207, 4.689, 11.388], [10.655, 9.238, 6.438], [11.313, 6.387, 2.585], [9.082, 7.604, 2.737], [9.262, 7.652, 8.601], [7.778, 9.301, 1.334], [9.308, 0.835, 9.931], [7.763, 11.449, 2.96], [7.974, 4.973, 5.389], [10.847, 5.843, 9.71], [1.627, 10.036, 2.162], [2.008, 5.903, 9.681], [5.531, 7.289, 11.122], [4.24, 2.984, 6.489], [10.176, 0.045, 7.59], [0.734, 5.469, 0.36], [9.8, 1.61, 0.924], [9.065, 11.006, 5.231], [7.439, 7.345, 6.683], [10.073, 6.319, 4.92], [1.057, 5.374, 5.199], [2.627, 1.788, 10.416], [9.31, 1.897, 4.173], [1.051, 10.516, 5.271], [2.063, 7.427, 1.627], [1.452, 7.986, 5.688], [10.26, 3.673, 5.797], [0.344, 1.007, 9.396], [5.61, 10.63, 1.506], [5.827, 5.184, 6.696], [9.842, 8.224, 0.139], [10.413, 11.48, 3.005], [1.931, 4.991, 2.643], [2.457, 3.23, 4.517], [6.456, 6.097, 9.004], [6.527, 3.567, 8.916], [0.673, 3.589, 10.043], [6.283, 6.664, 4.452]], "Si": [[4.278, 10.78, 0.615], [1.993, 0.121, 2.208], [1.358, 4.308, 3.995], [3.213, 6.082, 8.638], [10.381, 7.212, 3.595], [6.23, 6.159, 0.549], [8.65, 1.346, 11.307], [10.849, 9.421, 11.181], [7.909, 8.285, 7.93], [4.145, 1.322, 10.052], [0.333, 9.099, 5.341], [9.071, 0.312, 3.852], [2.01, 8.924, 1.028], [1.148, 6.097, 1.766], [6.89, 6.089, 5.836], [5.664, 7.418, 9.518], [10.527, 0.108, 9.167], [10.693, 2.572, 4.71], [5.76, 4.828, 8.276], [10.304, 6.435, 8.311], [3.271, 1.924, 7.272], [1.311, 6.512, 6.328], [9.547, 10.403, 6.647], [7.212, 10.783, 1.566], [9.506, 5.085, 5.847], [10.778, 0.456, 1.506], [8.636, 7.951, 1.221], [6.447, 3.33, 10.541], [0.691, 5.187, 10.305], [1.379, 2.252, 9.482], [1.506, 0.536, 5.161]]}}, "run_times": ["melt and quench on the learned potential PET-MAD-S 1.6 (with VASP's single points, to correct its pressure), 4 runs (99 atoms): 4,880 to 6,709 s each on 4 vCPUs (AMD EPYC).", "r²SCAN+rVV10 relaxation in VASP, 6 runs (99 atoms): 425 to 861 s each on 16 vCPUs (AMD EPYC, Intel Xeon).", "r²SCAN response to a field in VASP, 4 runs (99 atoms): 891 to 2,569 s each on 16 vCPUs (AMD EPYC, Intel Xeon).", "r²SCAN response to a field in VASP (again, by damped steps, as the Born charges had missed their sum rule), 3 runs (99 atoms): 1,258 to 3,330 s each on 16 vCPUs (AMD EPYC, Intel Xeon).", "r²SCAN+rVV10 force constants in VASP, 4 runs (99 atoms): 1,137 to 1,455 s each on 16 vCPUs (AMD EPYC).", "r²SCAN+rVV10 elastic constants in VASP, 6 runs (99 atoms): 1,456 to 2,765 s each on 16 vCPUs (AMD EPYC, Intel Xeon).", "HSE06 levels in VASP, 4 runs (99 atoms): 141 to 207 s each on 16 vCPUs (AMD EPYC, Intel Xeon).", "r²SCAN optical spectrum in VASP, 4 runs (99 atoms): 385 to 886 s each on 16 vCPUs (AMD EPYC, Intel Xeon).", "melt and quench on the learned potential PET-MAD-S 1.6, 2 runs (99 atoms): 3,041 to 4,512 s each on 4 vCPUs (Intel Xeon)."]}